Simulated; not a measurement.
{"formula": "Sr3In4Al2", "space_group": "C2/m", "property": "Bader charges", "method": {"name": "r²SCAN, with Bader's analysis of the density", "program": "our DFT code", "known_error": "In our tests on over 100 crystals, our DFT code's and VASP's mean charges of an element differed by 0.01 e in the median, and by about 0.3 e at most, in perchlorates, where our DFT code's match a calculation with all the electrons."}, "notes": ["Sites are numbered by element in the order of the structure's list, and are given only where an element's atoms differ by 0.05 e or more.", "A Bader charge is not an oxidation state: in a salt it's usually smaller, and in an alloy it also counts how the atoms share the space.", "Our own script averages the atoms' charges, and gives any maximum of the density on a bond between two like atoms of a non-metal or metalloid to those atoms.", "Electrons between the atoms, as in an electride, count as an atom's unless the density has a maximum there."], "structure": {"cell": {"a": 11.857, "b": 4.881, "c": 9.475, "beta": 106.84}, "sites": [["Sr", "2a", 0, 0, 0], ["Sr", "4i", 0.3651, 0, 0.317], ["In", "4i", 0.1007, 0, 0.4265], ["In", "4i", 0.2817, 0, 0.9395], ["Al", "4i", 0.3337, 0, 0.6736]], "relaxed_in": "r²SCAN", "starting_structure": "a calculated one from the Alexandria database"}, "values": {"mean_charges_e": {"Sr": 1.34, "In": -1.05, "Al": 0.1}, "charges_of_unlike_sites_e": {"In1": -1.02, "In2": -1.08}, "mean_basin_volumes_Å3": {"Sr": 21.4, "In": 37.5, "Al": 24.0}}, "ground_state": {"method": "r²SCAN", "program": "our DFT code", "energy_above_hull_meV_per_atom": 43, "magnetic_order": "none"}, "notes_on_the_results": {"notes": ["The remaining notes are on the crystal's structure and ground state.", "Another structure of this formula, one from the Materials Project in space group Cm, lies 23 meV per atom below the crystal."]}, "run_times": {"this_property": ["Our DFT code, r²SCAN single point with Bader charges (9 atoms, 400 k-points): 12 s on 16 vCPUs (AMD EPYC)."]}}